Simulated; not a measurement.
{"formula": "AgUI6", "space_group": "P-31m", "property": "refractive index and optical absorption", "method": {"name": "r²SCAN+rVV10 by independent particles, moved to HSE06's gap, without excitons, local fields, phonons or spin–orbit coupling", "program": "dft", "known_error": "We have no test on magnets, and in our tests on 54 other crystals with direct gaps over 1.2 eV, it missed the refractive index measured below the gap by 3% on average."}, "notes": ["Spin–orbit coupling, which is left out, splits a partly filled f shell, and may change the gap and this spectrum markedly.", "The onsets share the error of HSE06's gap. We have no test on such magnets, and in our tests on four magnetic dioxides of actinides HSE06 missed the measured gap by 0.3 eV on average.", "The remaining notes are on the crystal's structure and ground state.", "A partly filled 5f shell has several states in r²SCAN, and a calculation can end in one that is up to 0.1 eV per atom above the lowest, with another gap and another ranking of the magnetic orders.", "The ground state's moments on uranium are the spins alone, without the orbital moments that spin–orbit coupling brings. The real moments on uranium, and their order, may be quite different, or they may vanish.", "r²SCAN puts the filled 5f levels of uranium too high and the empty ones too low, so the real gap may be much wider than r²SCAN's, as it was by 1.5 to 2 eV in our tests of three dioxides.", "r²SCAN+rVV10 can choose the wrong magnetic order, or give one to a crystal that really has none."], "caution": "Some of these results are doubtful; see the notes after them.", "values": {"refractive_index_at_long_wavelengths": 2.4, "electronic_permittivity": 5.76, "refractive_index_at_589_nm": 2.51, "refractive_index_at_589_nm_by_polarisation": {"across c": 2.62, "along c": 2.29}, "birefringence_at_long_wavelengths": 0.121, "birefringence_at_589_nm": 0.362, "abbe_number": null, "onset_of_direct_absorption_at_1_per_μm_eV": 1.58, "onset_above_band_gap_eV": 0.11, "onset_of_direct_absorption_at_10_per_μm_eV": 1.8, "direct_absorption_at_589_nm_per_μm": 7.8, "efficiency_of_an_ideal_solar_cell_0.5_μm_thick_by_direct_absorption_percent": 29.6}, "structure": {"cell": {"a": 7.266, "c": 6.989}, "sites": [["Ag", "1a", 0, 0, 0], ["U", "1b", 0, 0, 0.5], ["I", "6k", 0.33, 0, 0.2579]], "relaxed_in": "r²SCAN+rVV10", "starting_structure": "a calculated one, made by putting other elements into a structure from the Materials Project or the Crystallography Open Database and relaxing it with the learned potential PET-OMat"}, "ground_state": {"method": "r²SCAN+rVV10", "program": "dft", "energy_above_hull_meV_per_atom": 0, "magnetic_order": "antiferromagnetic"}, "notes_on_the_results": {"notes": ["Every transition is moved up by 0.68 eV, which makes the least direct gap 1.47 eV, as in HSE06. That is also its band gap.", "The transition across r²SCAN+rVV10's least direct gap is weak: its Kane energy 2|p|²/m is 0.03 eV, as a mean over polarisations (0.01 across c and 0.08 along c). That is summed over the 2 transitions within about 0.03 eV of the lowest. The first transition at that point whose mean Kane energy is 1 eV or more lies 2.58 eV higher.", "Some polarisation reaches 1 per μm at 1.49 eV, and at 1.67 eV all of them do, a spread of 0.18 eV. By axis, it is first reached at 1.65 eV across c and 1.49 eV along c.", "Up to 8 eV, the mean ε₂, smoothed by 0.1 eV, has peaks of 2.7 at 1.9 eV, 3.7 at 2.8 eV, 4.0 at 4.3 eV and 5.3 at 5.4 eV.", "Light of 589 nm lies above the direct gap, so the index there is the real part of a complex one, which we haven't tested and which can change fast with the wavelength. The mean index rises by 0.0543 from 656 to 486 nm, for an Abbe number of 27.9, which doesn't count, since the crystal absorbs at or near those wavelengths.", "Sunlight (AM1.5G) offers 30.2 mA/cm² above the band gap of 1.47 eV, of which a film 500 nm thick on a mirror, with no reflection at its front, absorbs 27.6. With only the radiative loss of a perfect absorber with that gap, a film's efficiency would be 29.6%.", "In a magnet one shift for all transitions is crude, and those within an ion's own shell, which colour many such crystals, are missing. Its magnetic order, with its orbitals, has less symmetry than the given structure, and so adds to any difference between polarisations. Domains, or warmth, would average that part out. Local fields would lower the index and the absorption most for light polarised perpendicular to its chains. With uranium, spin–orbit coupling could lower the edge by anything from almost nothing to about 1.2 eV, and no value from this spectrum is corrected for that. If p, d or f levels of uranium and I form a band edge, spin–orbit coupling mixes them, which can brighten a weak or forbidden transition, though not one that parity forbids, and can shrink the spread between polarisations. r²SCAN+rVV10 misplaces the f levels of uranium, so the transitions from or to them are unreliable.", "The order of its spins splits polarisations that the given structure makes alike, so the spread of the onsets is unsure, and the birefringence may owe something to that order.", "The remaining notes are on the crystal's structure and ground state.", "The crystal's relaxation moved far from the starting structure.", "The crystal's relaxation began in space group C2 with 8 atoms in the primitive cell, and ended within 0.03 Å of the higher symmetry of space group P-31m.", "The ground state's band edges weren't searched for again with spin–orbit coupling, so its gap with that may be too wide."]}, "run_times": {"this_property": ["HSE06 single point with band energies, 2 runs (16 atoms, 12 k-points, bands at 7 k-points, spin-polarised): 24 to 60 min each on 32 vCPUs (Intel Xeon).", "PBEsol+U single point, 2 runs (16 atoms, 4 k-points, spin-polarised): 28 s to 6.3 min each on 4 vCPUs (Intel Xeon).", "PBEsol+U search for the lowest filling of the orbitals (16 atoms, 4 k-points, spin-polarised, light settings): 9.6 min on 4 vCPUs (Intel Xeon).", "r²SCAN+rVV10 single point with independent-particle optics, 2 runs (16 atoms, 80 k-points, spin-polarised): 3.5 min (1 k-point for the optics, 53 empty bands) and 1.9 h (131 empty bands, k·p interpolation between the k-points) on 16 vCPUs (Intel Xeon).", "Together these used 78 vCPU-hours."]}}